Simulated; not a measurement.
{"formula": "EuCrOsO6", "space_group": "P-31c", "property": "relaxed structure and formation energy", "method": {"name": "r²SCAN", "program": "dft", "known_error": "On oxides and halides in our tests, it missed measured formation enthalpies by 0.07 eV per atom and volumes by 1% on average. Its competing phases and elements may have used any of our builds. Put on one zero, their energies agreed within 0.13 meV per atom in nine of ten, but about one magnetic run in fifty ended in another state."}, "notes": ["A learned potential took the relaxation's first steps, and DFT finished it. No distortion of lower symmetry was looked for, except any that an order of spins or orbitals brings, so the crystal may be unstable against one.", "The values with spin–orbit coupling rest on a further run, with no atom moved and the spins started along c. All the others leave it out.", "The hull is built from a list of measured and predicted phases of these elements, in the same method. Most of those were relaxed by a learned potential and then loosely by DFT, which in a few left the potential's cell as it was.", "In our tests the cohesive energies of 22 transition metals missed by 0.4 eV per atom on average, and a compound carries its elements' errors in proportion.", "Our list of phases has no other structure of this formula, so none was compared.", "r²SCAN can make the volume of a compound of divalent Eu 5% too small. It also binds trivalent Eu too weakly, by about 0.6 eV for each Eu atom beyond its usual error, in our test against measurement.", "The magnetic orders were compared without spin–orbit coupling, which is strong on Os, and can change which is lowest.", "r²SCAN can give a metal moments that are too large, or that the real one lacks, and can choose the wrong order."], "caution": "Some of these results are doubtful; see the notes after them.", "structure": {"cell": {"a": 5.107, "c": 10.016}, "sites": [["Eu", "2b", 0, 0, 0], ["Cr", "2c", "1/3", "2/3", 0.25], ["Os", "2d", "2/3", "1/3", 0.25], ["O", "12i", 0.0034, 0.3745, 0.644]], "relaxed_in": "r²SCAN", "before_relaxation": {"source": "a calculated one from the Open Quantum Materials Database", "space_group": "P-31c", "cell": {"a": 5.147, "c": 9.926}, "sites": [["Eu", "2b", 0, 0, 0], ["Cr", "2c", "1/3", "2/3", 0.25], ["Os", "2d", "2/3", "1/3", 0.25], ["O", "12i", 0.0102, 0.3834, 0.6419]]}}, "values": {"formation_energy_eV_per_atom": -2.092, "energy_above_hull_meV_per_atom": 29, "cohesive_energy_eV_per_atom": 5.52, "band_gap_eV": 0.0, "states_at_fermi_level_per_eV_per_atom": 0.55, "unenhanced_sommerfeld_coefficient_mJ_per_K2_per_mol_of_atoms": 1.29, "density_g_per_cm3": 7.19, "volume_Å3_per_atom": 12.57, "magnetic_order": "ferromagnetic", "kind_of_order_is_decided_in_this_method": true, "net_moment_μB_per_formula_unit": 11.0, "formation_energy_with_spin_orbit_eV_per_atom": -2.1, "band_gap_with_spin_orbit_eV": 0.0, "states_at_fermi_level_with_spin_orbit_per_eV_per_atom": 0.57, "dimensions_of_bonding": 3, "is_polar": false, "nearest_neighbours_Å": {"Os–O": 1.92, "Cr–O": 1.94, "Eu–O": 2.39}, "neighbours": {"Eu": "6 O at 2.39 Å [EuO₆ octahedron]", "Cr": "6 O at 1.94 Å [CrO₆ octahedron, angles 80 to 95°]", "Os": "6 O at 1.92 Å [OsO₆ octahedron, angles 81 to 95°]", "O": "1 Os at 1.92 Å, 1 Cr at 1.94 Å (Os–O–Cr 100°) and 1 Eu at 2.39 Å"}, "shortest_distances_of_other_pairs_Å": {"Cr–Os": 2.95, "Eu–Cr": 3.87, "Eu–Os": 3.87}, "lowest_mixture_of_other_formulas": [{"formula": "EuCrO4", "space_group": "I4_1/amd", "share_of_atoms": 0.429, "formation_energy_eV_per_atom": -2.618, "structure_is_from": "the Materials Project"}, {"formula": "CrOsO4", "space_group": "P-42_1m", "share_of_atoms": 0.238, "formation_energy_eV_per_atom": -1.691, "structure_is_from": "our own calculations"}, {"formula": "Eu4Os6O19", "space_group": "I23", "share_of_atoms": 0.23, "formation_energy_eV_per_atom": -1.895, "structure_is_by_analogy": true}, {"formula": "EuOs3O9", "space_group": "P2_1/m", "share_of_atoms": 0.103, "formation_energy_eV_per_atom": -1.549, "structure_is_by_analogy": true}], "energy_above_that_mixture_meV_per_atom": 29}, "notes_on_the_results": {"notes": ["The states at the Fermi level are averaged over about 0.1 eV. Its bands overlap so little that this average may be what gives it most of them, so they and the Sommerfeld coefficient are only rough.", "Through its 6 O, Eu shares corners with 6 Cr and 6 Os. Through its 6 O, Cr shares edges with 3 Os, and corners with 6 Eu. Through its 6 O, Os shares edges with 3 Cr, and corners with 6 Eu.", "The formation energy is relative to distorted bcc Eu (antiferromagnetic in r²SCAN), antiferromagnetic bcc Cr, hcp Os and O₂ molecules.", "Its Eu has a moment of about 6 μB, which marks it as trivalent, or nearly so. The real trivalent ion has no moment in its ground state, since its orbital moment, which is left out here, cancels its spin. r²SCAN also puts its one empty majority-spin 4f level at or just above the Fermi level, which closes any real gap or makes it far too narrow.", "The Os ions lie on a symmetry axis and, by a rough count from the net moment, may have their d level partly filled, and no run started from a Jahn–Teller distortion that alternates from ion to ion. So r²SCAN could have missed a gap that needs such a distortion, or an order of the orbitals or charges.", "It has no gap, as the valence and conduction bands overlap, by at least 0.11 eV. r²SCAN puts europium's filled 4f states too high, which often closes a gap, and then makes its magnetic order unreliable. In that functional the crystal's electrons nearly fill whole bands, so the real one may well be a semiconductor."]}, "run_times": {"relaxation_and_ground_state": ["The learned potential PET-OMat, first guess at the structure, which DFT may not use (18 atoms): 10 s on 4 vCPUs (Intel Xeon).", "r²SCAN single point, 4 runs (18 atoms, spin-polarised): from 20 s (48 k-points) to 49 s (150 k-points, light settings) on 4 vCPUs (Intel Xeon), summing to 2.2 min.", "r²SCAN single point, 14 runs (spin-polarised): from 14 s (18 atoms, 150 k-points, light settings) to 3.2 min (36 atoms, 250 k-points) on 16 vCPUs (Intel Xeon), summing to 12 min.", "r²SCAN relaxation, 4 runs (spin-polarised): from 28 s (18 atoms, 256 k-points, 6 steps) to 5.2 min (36 atoms, 90 k-points, 7 steps) on 16 vCPUs (Intel Xeon), summing to 8.0 min.", "r²SCAN single point, 2 runs (18 atoms, 150 k-points, spin-polarised, light settings): 1.7 to 2.4 min each on 4 vCPUs (Intel Xeon).", "r²SCAN single point with band energies, 2 runs (18 atoms, 500 k-points, spin-polarised): 29 s (bands at 34 k-points) and 51 s (bands at 144 k-points) on 16 vCPUs (Intel Xeon).", "r²SCAN single point with density of states (18 atoms, 108 k-points, 864-point k-mesh for the density of states, spin-polarised): 51 s on 16 vCPUs (Intel Xeon).", "r²SCAN+SOC single point with density of states (18 atoms, 108 k-points, 864-point k-mesh for the density of states): 85 s on 16 vCPUs (Intel Xeon).", "Together these used 6.7 vCPU-hours."]}}